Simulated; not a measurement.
{"formula": "La6AlTe2", "space_group": "P-62m", "property": "magnetic ground state among collinear orders", "method": {"name": "r²SCAN+rVV10", "program": "dft", "known_error": "On metals with no moment on V to Ni or in an f shell in our tests, it told rightly whether a magnet has a net moment or is an antiferromagnet in 4 of 7, gave moments to 7 of 18 that have no magnetic order, and made weak magnets' moments several times too large. Its competing phases and elements may have used any of our builds. Put on one zero, their energies agreed within 0.13 meV per atom in nine of ten, but about one magnetic run in fifty ended in another state."}, "notes": ["The moments are spins alone, and a site's is that within a sphere whose radius is about 0.4 of its atom's shortest bond.", "A label such as La1 counts that element's sites, in the structure's order.", "The values with spin–orbit coupling rest on a further run, with no atom moved and the spins started along c. All the others leave it out.", "r²SCAN+rVV10 can give a metal moments that are too large, or that the real one lacks, and can choose the wrong order."], "caution": "Some of these results are doubtful; see the notes after them.", "values": {"magnetic_order": "ferrimagnetic", "kind_of_order_is_decided_in_this_method": false, "net_moment_μB_per_formula_unit": 1.41, "magnetisation_T": 0.057, "site_moments_μB": {"La1": [0.24, -0.17], "La2": [0.11, 0.07]}, "spin_polarisation_at_fermi_level_percent": -6, "with_spin_orbit": {"sizes_of_spin_moments_μB": {"La": {"from": 0.02, "to": 0.19}}, "net_spin_moment_μB_per_formula_unit": 0.95}, "without_it_on_the_same_k_points": {"sizes_of_spin_moments_μB": {"La": {"from": 0.02, "to": 0.19}}, "net_spin_moment_μB_per_formula_unit": 0.93}, "list_of_orders": [{"order": "spins opposed in all of the La1–La2 pairs at 3.60 Å, none of the La1–La1 pairs at 4.42 Å, 2/3 at 4.51 Å, none of the La1–La2 pairs at 6.31 Å and 2/3 of the La1–La1 pairs at 6.32 Å", "energy_meV_per_magnetic_atom": -1.4}, {"order": "the ground state's order (spins opposed in none of the La1–La1 pairs at 4.42 Å, 2/3 at 4.51 Å and 2/3 at 6.32 Å)", "energy_meV_per_magnetic_atom": -0.8}, {"order": "parallel spins", "energy_meV_per_magnetic_atom": 0}]}, "structure": {"cell": {"a": 8.693, "c": 4.423}, "sites": [["La", "3f", 0.4215, 0, 0], ["La", "3g", 0.7498, 0, 0.5], ["Al", "1a", 0, 0, 0], ["Te", "2d", "1/3", "2/3", 0.5]], "relaxed_in": "r²SCAN+rVV10", "starting_structure": "a calculated one from the Alexandria database"}, "ground_state": {"method": "r²SCAN+rVV10", "program": "dft", "energy_above_hull_meV_per_atom": 35}, "notes_on_the_results": {"notes": ["By their coarse meshes of k-points, the list's energies can be several meV off.", "The polarisation is averaged over about 0.1 eV, and is negative since it favours the minority spin.", "The magnetic order is undecided, since the lowest states are too close to rank with confidence. One of them has opposed spins and no net moment, and the values are for another. Spins are parallel out to 4.42 Å, and opposed in 2/3 of the La1–La1 pairs at 4.50 Å and in 2/3 at 6.31 Å.", "This is the lowest state found from 13 collinear starts. The list's distances and energies, per magnetic atom, are from rougher runs with fewer k-points, on the structure relaxed from parallel spins. With the two compared states relaxed and with the full k-points, this state lies 2.8 meV per magnetic atom below parallel spins. The order that is lowest in the list has no final run to set against this one, so the pattern of the opposed spins is in doubt. The list leaves out further states, from +1.2 up. The atoms that count as magnetic here are half of the La.", "In its magnetic order, a distortion strains the crystal by up to 0.3% and shifts atoms by up to 0.05 Å, which is averaged out in the structure that is given. Before that averaging, 2/3 of La1 has 4 Te at 3.40 Å and 1/3 has 4 Te at 3.44 Å.", "Its states at the Fermi level have no value with spin–orbit coupling, since the ground state and the further runs with it and without it don't all have the same net moment, which may or may not be the coupling's doing."]}}